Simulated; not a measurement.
{"formula": "Cu2CdGeS4", "space_group": "Pmn2_1", "property": "elastic stiffness", "method": {"name": "r²SCAN, from the stresses under strains of about 1% with the atoms relaxed, at 0 K", "program": "dft", "known_error": "In our tests of r²SCAN on semiconductors and insulators without moments, the bulk modulus was typically 6% from the measured one (167 crystals), and the shear modulus 4%, mostly too high (57)."}, "notes": ["The constants are the independent ones, in Voigt's notation, with x along a and y in the plane of a and b.", "The first three moduli are a polycrystal's, as Hill's means of Reuss's and Voigt's bounds, and they give the sound speeds and the Debye temperature. The hydrostatic bulk modulus is a single crystal's, in the limit of zero pressure. The minimum conductivity is Cahill's estimate of what vibrations alone would carry in the same solid fully disordered, at high temperature, and isn't the crystal's.", "An elastically stable crystal can still have unstable vibrations.", "The remaining notes are on the crystal's structure and ground state.", "r²SCAN puts Cu's and Ag's filled d levels too high, so such a compound's gap is typically 0.6 to 1.1 eV too narrow, and can close."], "values": {"bulk_modulus_GPa": 76.2, "shear_modulus_GPa": 29.6, "young_modulus_GPa": 78.6, "poisson_ratio": 0.33, "elastically_stable": true, "elastic_constants_GPa": {"C11": 120, "C12": 59.6, "C13": 49.4, "C22": 112, "C23": 46.5, "C33": 144, "C44": 24.8, "C55": 25.7, "C66": 27.3}, "density_g_per_cm3": 4.62, "hydrostatic_bulk_modulus_GPa": 76.1, "bulk_modulus_bounds_GPa": [76.1, 76.4], "shear_modulus_bounds_GPa": [28.9, 30.3], "universal_anisotropy_index": 0.25, "bulk_over_shear_modulus": 2.58, "young_moduli_along_x_y_z_GPa": [83.6, 78.7, 118], "linear_compressibilities_along_x_y_z_per_TPa": [4.23, 5.07, 3.85], "longitudinal_sound_speed_km_per_s": 5.0, "transverse_sound_speed_km_per_s": 2.53, "mean_sound_speed_km_per_s": 2.84, "debye_temperature_K": 312, "minimum_lattice_thermal_conductivity_W_per_m_K": 0.77}, "measured": ["Measured: density 4.6067 g/cm³ (orthorhombic, from X-ray cell).", "Measured: density 4.6 g/cm³ (orthorhombic, calculated from X-ray cell)."], "structure": {"cell": {"a": 7.698, "b": 6.536, "c": 6.294}, "sites": [["Cu", "4b", 0.2492, 0.172, 0], ["Cd", "2a", 0, 0.3423, 0.4983], ["Ge", "2a", 0, 0.6776, 0.9958], ["S", "2a", 0, 0.3451, 0.9027], ["S", "2a", 0, 0.7047, 0.3523], ["S", "4b", 0.2304, 0.8449, 0.8629]], "relaxed_in": "r²SCAN", "starting_structure": "a measured one from the Crystallography Open Database"}, "ground_state": {"method": "r²SCAN", "program": "dft", "energy_above_hull_meV_per_atom": 0, "magnetic_order": "none"}, "run_times": {"this_property": ["r²SCAN relaxation in a fixed cell for the elastic constants, 7 runs (16 atoms, 160 k-points): from 64 s to 3.3 min (both of those: 5 steps) on 16 vCPUs, summing to 11 min."]}}